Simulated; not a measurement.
{"material": "amorphous Sb₃₄Ge₁₁Se₅₅", "family": "infrared chalcogenide glasses", "design": {"base": "Se", "second": "Sb", "second_percent": 34, "third": "Ge", "third_percent": 11, "fourth": null, "fourth_percent": 0}, "nominal_atomic_percent": {"Ge": 11.0, "Sb": 34.0, "Se": 55.0}, "method": "A learned potential (a NEP) cooled 6 melts of about 100 atoms (starting temperature 1200 K) at 0.7 to 2.1 K/ps, under 0.3 GPa, and another, PET-MAD, annealed them. r²SCAN+rVV10 then relaxed each glass's atoms and volume at 0 K. The melts were cooled under a load, which was chosen to bring six trial glasses near their measured densities. So fast a quench leaves more disorder than a real glass has, and the composition may really crystallise or unmix. VASP then calculated the cells in r²SCAN+rVV10 at one k-point, without spin. A cell counts as relaxed if no force is over 0.15 eV/Å. A learned potential proposes how the ions follow a strain or a field, and directions in which it slides are pinned. That can leave one cell's modulus a fifth too high. The moduli are Voigt's averages, an upper bound. Neighbours are counted within 0.4 Å of the sum of their covalent radii but not across four-membered rings, and their means are over the atoms. The mean bond length averages each kind of bond's median. The formation energy is from the elements' crystals and molecules, whose runs had their own cutoff and k-meshes, with no correction. The electrons' responses are plain r²SCAN's. The spectrum is of independent electrons on a finer mesh, with the empty bands raised by HSE06's shift. Tauc's line is fitted where α is 100,000 to 400,000 per cm. The index is at 1550 nm, from that spectrum alone. The index leaves out the defects' absorption, below the Tauc gap or under 0.25 eV in r²SCAN. A nearly gapless cell's index can be a fifth from the others'.", "check_against_measurements": {"summary": "Against measurements on chalcogenide films and glasses, this method's mean error, and its root-mean-square error in a change, were: density 3% low and 4% (32 cases, and 1 with no value); Young's modulus 14% low and 20% (32 cases); index 7% high and 11% (18 cases); dielectric constant κ 4% high and 24% (8 cases, and 2 with no value); Tauc gap 22% low and 29% (27 cases). Over amorphous materials of all sorts, they were 1% high and 2% for 50 bond lengths, and 1% high and 13% for 53 coordination numbers. Between like materials the Tauc gap did no better than predicting no change. There were too few cases to judge dielectric constant κ. No formation energy or thermal conductivity was compared.", "properties": {"density": {"bar": "met", "least_change_taken_as_resolved": "10%"}, "Young's modulus": {"bar": "missed, with an error in a change of 20%, against a bar of 13% and 44% for predicting no change", "least_change_taken_as_resolved": "22%"}, "refractive index": {"bar": "missed, with an error in a change of 11%, against a bar of 3.5% and 22% for predicting no change", "least_change_taken_as_resolved": "13%"}, "mean bond length": {"bar": "missed, with an error in a change of 2.7% among films, against a bar of 2% and 22% for predicting no change", "least_change_taken_as_resolved": "4%"}, "mean coordination number": {"bar": "missed, with an error in a change of 13% (15% among films), against a bar of 10% and 69% for predicting no change", "least_change_taken_as_resolved": "17%"}}, "failed": {"Tauc gap, between like materials": "an error in a change of 29%, against a bar of 9% and 24% for predicting no change"}}, "remarks": ["Tauc's line is fitted to the cells' mean r²SCAN spectrum of independent electrons, raised by that much, where α is 100,000 to 400,000 cm⁻¹."], "density_g_per_cm3": {"mean": 4.983, "standard_error": 0.055, "cells": 6}, "youngs_modulus_gpa": {"mean": 18.841, "standard_error": 1.095, "cells": 6}, "refractive_index": {"mean": 3.3, "standard_error": 0.057, "cells": 4}, "static_dielectric_constant": {"mean": 21.743, "standard_error": 2.031, "cells": 4}, "tauc_gap_ev": {"mean": 1.171, "standard_error": 0.033, "cells": 4}, "mean_coordination": {"mean": 2.633, "standard_error": 0.019, "cells": 6}, "mean_bond_length_angstrom": {"mean": 2.593, "standard_error": 0.005, "cells": 6}, "formation_energy_ev_per_atom": {"mean": -0.154, "standard_error": 0.003, "cells": 6}, "reuss_lower_bound_on_youngs_modulus_gpa": 17.085, "neighbours": {"Ge": {"Ge": {"number": 0.091, "median_distance_angstrom": 2.499}, "Sb": {"number": 0.379, "median_distance_angstrom": 2.721}, "Se": {"number": 3.258, "median_distance_angstrom": 2.39}}, "Sb": {"Ge": {"number": 0.123, "median_distance_angstrom": 2.721}, "Sb": {"number": 0.618, "median_distance_angstrom": 2.927}, "Se": {"number": 2.373, "median_distance_angstrom": 2.633}}, "Se": {"Ge": {"number": 0.652, "median_distance_angstrom": 2.39}, "Sb": {"number": 1.467, "median_distance_angstrom": 2.633}}}, "spectrum": {"note": "Near and below the gap it includes the defect states that so fast a quench leaves.", "photon_energy_ev": [0.2, 0.7, 1.2, 1.7, 2.2, 2.7, 3.2, 3.7, 4.2], "epsilon_2": [0.0, 0.045, 2.132, 3.5, 6.469, 9.964, 11.941, 12.358, 11.808]}, "notes_on_the_results": {"remarks": ["1 of the 6 melts showed Bragg peaks at first, and ended amorphous only when cooled again, faster.", "HSE06's highest filled and lowest empty levels at Γ, which may be a defect's, lie 0.87, 1.38, 0.85, 1.24 eV apart in the cells. It puts the six levels on each side of the gap 0.36 eV further apart, on average, than r²SCAN does.", "The cells' own indices are 3.285, 3.365, 3.142, 3.404, and those cells' mean density is 4.965 g/cm³."]}, "run_times": ["melt and quench on a learned NEP in LAMMPS, and an anneal on PET-MAD-S 1.6, 6 runs (100 atoms): 1,097 to 1,552 s each on 4 vCPUs (AMD EPYC).", "r²SCAN+rVV10 relaxation in VASP, 6 runs (100 atoms): 1,057 to 2,358 s each on 16 vCPUs (AMD EPYC).", "r²SCAN response to a field in VASP, 4 runs (100 atoms): 2,224 to 4,749 s each on 16 vCPUs (AMD EPYC).", "r²SCAN+rVV10 force constants in VASP, 4 runs (100 atoms): 661 to 896 s each on 16 vCPUs (AMD EPYC, Intel Xeon).", "r²SCAN+rVV10 elastic constants in VASP, 6 runs (100 atoms): 673 to 1,803 s each on 16 vCPUs (AMD EPYC, Intel Xeon).", "HSE06 levels in VASP, 4 runs (100 atoms): 174 to 258 s each on 16 vCPUs (AMD EPYC, Intel Xeon).", "r²SCAN optical spectrum in VASP, 4 runs (100 atoms): 590 to 813 s each on 16 vCPUs (AMD EPYC)."]}